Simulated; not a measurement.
{"formula": "CaFeB4", "space_group": "Pbam", "property": "magnetic ground state among collinear orders", "method": {"name": "r²SCAN", "program": "dft", "known_error": "On metals of V to Ni other than oxides and halides in our tests, it told rightly whether a magnet has a net moment or is an antiferromagnet in 82 of 96, made strong magnets' net moments 14% too large on average, and gave moments to 13 of 22 that have no magnetic order. Its competing phases and elements may have used any of our builds. Put on one zero, their energies agreed within 0.13 meV per atom in nine of ten, but about one magnetic run in fifty ended in another state."}, "notes": ["The moments are spins alone, and a site's is that within a sphere whose radius is about 0.4 of its atom's shortest bond.", "r²SCAN puts the magnetic metals Cr, Fe and Co too low in energy beside many of their compounds, so one that has been made can seem unstable, most of all where that element is among its competing phases.", "Plain r²SCAN's moments in the antiferromagnetic metals that we tested were about right where the measured ones are large, but 1 to 2 μB too high where those are about 2 μB or less. Plain r²SCAN also gives moments, small or large, to many metals that have no magnetic order."], "caution": "Some of these results are doubtful; see the notes after them.", "values": {"magnetic_order": "antiferromagnetic", "kind_of_order_is_decided_in_this_method": true, "net_moment_μB_per_formula_unit": 0.0, "site_moments_μB": {"Fe": [1.29, -1.29]}, "list_of_orders": [{"order": "the ground state's order (spins opposed in none of the Fe–Fe pairs at 2.43 Å, all at 3.32 Å, none at 4.83 Å and none at 5.92 Å)", "energy_meV_per_magnetic_atom": -40}, {"order": "spins opposed in none of the Fe–Fe pairs at 2.43 Å, all at 3.32 Å, 2/3 at 4.83 Å and half at 5.92 Å", "energy_meV_per_magnetic_atom": -33}, {"order": "spins opposed in none of the Fe–Fe pairs at 2.43 Å, all at 3.32 Å, 2/3 at 4.83 Å and 3/4 at 5.92 Å", "energy_meV_per_magnetic_atom": -28}, {"order": "spins opposed in none of the Fe–Fe pairs at 2.43 Å, none at 3.32 Å, 2/3 at 4.83 Å and half at 5.92 Å", "energy_meV_per_magnetic_atom": -15.2}, {"order": "parallel spins", "energy_meV_per_magnetic_atom": 0}, {"order": "spins opposed in all of the Fe–Fe pairs at 2.43 Å, all at 3.32 Å, 1/3 at 4.83 Å and half at 5.92 Å (0.7 μB on Fe)", "energy_meV_per_magnetic_atom": 98}]}, "structure": {"cell": {"a": 5.922, "b": 11.459, "c": 3.329}, "sites": [["Ca", "4g", 0.1258, 0.1508, 0], ["Fe", "4g", 0.1255, 0.4178, 0], ["B", "4h", 0.0252, 0.6896, 0.5], ["B", "4h", 0.1122, 0.5464, 0.5], ["B", "4h", 0.1401, 0.9678, 0.5], ["B", "4h", 0.223, 0.8182, 0.5]], "relaxed_in": "r²SCAN", "starting_structure": "a calculated one from the Alexandria database"}, "ground_state": {"method": "r²SCAN", "program": "dft", "energy_above_hull_meV_per_atom": 48}, "notes_on_the_results": {"notes": ["By their coarse meshes of k-points, the list's energies can be several meV off.", "Spins are parallel out to 2.40 Å, and opposed in all of the Fe–Fe pairs at 3.33 Å and in all at 4.10 Å. The spins form alternating (001) layers, 3.3 Å apart.", "This is the lowest state found from 19 collinear starts. The list's distances and energies, per Fe, are from rougher runs with fewer k-points, on the structure relaxed from parallel spins. With the two compared states relaxed and with the full k-points, this state lies 43 meV per Fe below parallel spins. The list leaves out further states, from −9.8 up."]}}